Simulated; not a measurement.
{"formula": "VRh3", "space_group": "P6_3/mmc", "property": "Bader charges", "method": {"name": "r²SCAN, with Bader's analysis of the density", "program": "our DFT code", "known_error": "In our tests on over 100 crystals, our DFT code's and VASP's mean charges of an element differed by 0.01 e in the median, and by about 0.3 e at most, in perchlorates, where our DFT code's match a calculation with all the electrons."}, "notes": ["A Bader charge is not an oxidation state: in a salt it's usually smaller, and in an alloy it also counts how the atoms share the space.", "Our own script averages the atoms' charges, and gives any maximum of the density on a bond between two like atoms of a non-metal or metalloid to those atoms.", "Electrons between the atoms, as in an electride, count as an atom's unless the density has a maximum there."], "values": {"mean_charges_e": {"V": 1.28, "Rh": -0.43}, "mean_basin_volumes_Å3": {"V": 9.1, "Rh": 14.9}}, "structure": {"cell": {"a": 5.379, "c": 4.281}, "sites": [["V", "2c", "1/3", "2/3", 0.25], ["Rh", "6h", 0.8324, 0.6648, 0.25]], "relaxed_in": "r²SCAN", "starting_structure": "a calculated one from the Materials Project"}, "ground_state": {"method": "r²SCAN", "program": "our DFT code", "energy_above_hull_meV_per_atom": 0, "magnetic_order": "none"}, "run_times": {"this_property": ["Our DFT code, r²SCAN single point with Bader charges (8 atoms, 972 k-points): 20 s on 4 vCPUs (AMD EPYC)."]}}